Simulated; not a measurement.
{"series": "In at charge 0 in amorphous films", "what_changes": "the film", "about": "These values are gathered from the members' own records, and the series may have further members that aren't given here. A pair of members is compared in the methods that have both. The methods disagree on it if two put it in opposite orders, each by more than any stated margin, and it's otherwise too close to tell if one is within that margin. Signs are counted likewise. A percentage is null where the mean size is within the margin. Agreement between methods doesn't show that they're right.", "quantities": [{"quantity": "the barrier to moving 10 Å from the lowest site, in eV", "methods_and_checks": ["Plane-wave PAW DFT, at Γ, as means over one to four periodic amorphous cells. The cells were quenched by a learned potential, or built by bond switching with an assumed chemistry and annealed by one, and then relaxed by DFT. r²SCAN found the structures. The other methods are single points at its lowest sites and its one or two highest tops, and may themselves prefer others. DD-PBE0 is PBE0 with 1/ε∞ of exact exchange. The guest is one added atom, and a charge is the whole cell's. The barriers missed their check, as singly charged ions' barriers in SiO₂ and As₂Se₃ were about a quarter too low, and most other films and charges are unchecked. Cells scatter by about 20%, and barriers over 2.8 eV are usually too high, as lower chains are missed."], "members": [{"member": "amorphous GeS₂", "note": "r²SCAN's cells give 1.12 and 0.81. Some have doubts on their state or path.", "r²SCAN": 0.96, "r²SCAN+rVV10": 0.96, "PBEsol": 0.95, "HSE06": 1.04, "DD-PBE0": 1.05}, {"member": "hydrogenated amorphous silicon carbide (SiC:H) with 42% H", "note": "r²SCAN's cells give 2.02, 2.34 and 1.38. Some have doubts on their state or path.", "r²SCAN": 1.91, "r²SCAN+rVV10": 1.92, "PBEsol": 1.69, "HSE06": 1.92, "DD-PBE0": 1.92}], "agreement": {"margin": 0.15, "all methods": {"on_each_member's_sign": {"agree": 2, "disagree": 0}, "on_each_pair's_order": {"agree": 1, "disagree": 0}}, "r²SCAN+rVV10 against r²SCAN": {"on_each_member's_sign": {"agree": 2, "disagree": 0}, "on_each_pair's_order": {"agree": 1, "disagree": 0}, "mean_difference": 0.005, "mean_absolute_difference_as_percent_of_the_mean_size": 0.3, "mean_absolute_difference_in_changes_between_members_as_percent_of_their_mean_size": 1.1}, "PBEsol against r²SCAN": {"on_each_member's_sign": {"agree": 2, "disagree": 0}, "on_each_pair's_order": {"agree": 1, "disagree": 0}, "mean_difference": -0.115, "mean_absolute_difference_as_percent_of_the_mean_size": 8.0, "mean_absolute_difference_in_changes_between_members_as_percent_of_their_mean_size": 22.1}, "HSE06 against r²SCAN": {"on_each_member's_sign": {"agree": 2, "disagree": 0}, "on_each_pair's_order": {"agree": 1, "disagree": 0}, "mean_difference": 0.045, "mean_absolute_difference_as_percent_of_the_mean_size": 3.1, "mean_absolute_difference_in_changes_between_members_as_percent_of_their_mean_size": 7.4}, "DD-PBE0 against r²SCAN": {"on_each_member's_sign": {"agree": 2, "disagree": 0}, "on_each_pair's_order": {"agree": 1, "disagree": 0}, "mean_difference": 0.05, "mean_absolute_difference_as_percent_of_the_mean_size": 3.5, "mean_absolute_difference_in_changes_between_members_as_percent_of_their_mean_size": 8.4}}}]}